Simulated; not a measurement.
{"formula": "KBa2BiO5", "space_group": "Immm", "property": "relaxed structure and formation energy", "method": {"name": "r²SCAN", "program": "dft", "known_error": "On oxides and halides in our tests, it missed measured formation enthalpies by 0.07 eV per atom and volumes by 1% on average. Its competing phases and elements may have used any of our builds. Put on one zero, their energies agreed within 0.13 meV per atom in nine of ten, but about one magnetic run in fifty ended in another state."}, "notes": ["A learned potential took the relaxation's first steps, and DFT finished it. No distortion of lower symmetry was looked for, except any that an order of spins or orbitals brings, so the crystal may be unstable against one.", "The values with spin–orbit coupling rest on a further run, with no atom moved. All the others leave it out. In our tests on four compounds of Pb, formation energies lay 0.12 eV per atom below measured enthalpies on average without the coupling, and 0.03 below with it.", "The hull is built from a list of measured and predicted phases of these elements, in the same method. Most of those were relaxed by a learned potential and then loosely by DFT, which in a few left the potential's cell as it was.", "Without spin–orbit coupling, which lowers free atoms of Tl, Pb, Bi and Po, the cohesive energy is too high.", "A label such as O1 counts that element's sites, in the structure's order.", "The formation energy is relative to bcc K, bcc Ba, rhombohedral Bi and O₂ molecules.", "Our list of phases has no other structure of this formula, so none was compared.", "The gap in r²SCAN is typically 20 to 30% too narrow, by our tests."], "values": {"formation_energy_eV_per_atom": -2.047, "energy_above_hull_meV_per_atom": 42, "cohesive_energy_eV_per_atom": 4.43, "band_gap_eV": 2.02, "gap_is_direct": false, "least_direct_gap_eV": 2.03, "density_g_per_cm3": 5.91, "volume_Å3_per_atom": 18.82, "magnetic_order": "none", "formation_energy_with_spin_orbit_eV_per_atom": -1.997, "band_gap_with_spin_orbit_eV": 2.05, "least_direct_gap_with_spin_orbit_eV": 2.06, "dimensions_of_bonding": 3, "is_polar": false, "nearest_neighbours_Å": {"Bi–O": 2.11, "Ba–O": 2.57, "K–O": 3.21}, "neighbours": {"K": "10 O (8 at 3.21 and 2 at 3.24 Å)", "Ba": "7 O (2 at 2.57, 1 at 2.73 and 4 at 2.83 Å)", "Bi": "6 O (4 at 2.11 and 2 at 2.14 Å) [BiO₆ octahedron, angles 85 to 95°]", "O1": "2 Bi at 2.14 Å (180° apart), 2 Ba at 2.73 Å and 2 K at 3.24 Å", "O2": "1 Bi at 2.11 Å, 3 Ba (1 at 2.57 and 2 at 2.83 Å) and 2 K at 3.21 Å"}, "shortest_distances_of_other_pairs_Å": {"Ba–Bi": 3.47, "K–Bi": 3.88, "Ba–Ba": 3.94, "K–Ba": 4.0}, "lowest_mixture_of_other_formulas": [{"formula": "KBa3BiO6", "space_group": "R-3c", "share_of_atoms": 0.611, "formation_energy_eV_per_atom": -2.251, "structure_is_by_analogy": true}, {"formula": "KBaBiO4", "space_group": "I4mm", "share_of_atoms": 0.389, "formation_energy_eV_per_atom": -1.836, "structure_is_from": "Alexandria"}], "energy_above_that_mixture_meV_per_atom": 42}, "structure": {"cell": {"a": 4.28, "b": 6.478, "c": 12.221}, "sites": [["K", "2a", 0, 0, 0], ["Ba", "4j", 0.5, 0, 0.2764], ["Bi", "2c", 0.5, 0.5, 0], ["O", "2d", 0.5, 0, 0.5], ["O", "8l", 0, 0.2203, 0.3726]], "relaxed_in": "r²SCAN", "before_relaxation": {"source": "a calculated one from the Alexandria database", "space_group": "Immm", "cell": {"a": 4.359, "b": 6.58, "c": 12.377}, "sites": [["K", "2a", 0, 0, 0], ["Ba", "4j", 0.5, 0, 0.2778], ["Bi", "2c", 0.5, 0.5, 0], ["O", "2d", 0.5, 0, 0.5], ["O", "8l", 0, 0.2203, 0.3712]]}}, "notes_on_the_results": {"notes": ["Through its 7 O, Ba shares faces with 2 Bi, edges with 6 Ba, and corners with 1 Ba and 2 Bi. Through its 6 O, Bi shares faces with 4 Ba, and corners with 4 Ba and 2 Bi (Bi–O–Bi 180°). That count leaves out K.", "The relaxed crystal is itself among the listed phases, one from Alexandria.", "No moments survive from a start with parallel spins.", "The band gap is indirect, from the zone-boundary point k = (0.5, 0, 0.5) to Γ. The least direct gap lies at Γ. Here k is in the reciprocal axes of the conventional cell."]}, "run_times": {"relaxation_and_ground_state": ["The learned potential PET-MAD, first guess at the structure, which DFT may not use (9 atoms): 23 s on 4 vCPUs (Intel Xeon).", "r²SCAN single point, 3 runs (9 atoms): from 5 s (45 k-points) to 13 s (243 k-points) on 4 vCPUs (Intel Xeon), summing to 28 s.", "r²SCAN relaxation (9 atoms, 72 k-points, 5 steps): 12 s on 4 vCPUs (Intel Xeon).", "r²SCAN single point with band energies, 2 runs (9 atoms, 72 k-points): 7 s (bands at 26 k-points) and 11 s (bands at 79 k-points) on 4 vCPUs (Intel Xeon).", "r²SCAN+SOC single point with band energies (9 atoms, 45 k-points, bands at 9 k-points): 11 s on 4 vCPUs (Intel Xeon).", "Together these used 6.1 vCPU-minutes."]}}